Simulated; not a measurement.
{"formula": "CaLaNi4In2", "space_group": "Pmm2", "property": "electric field gradients and quadrupole couplings", "method": {"name": "r²SCAN", "program": "our DFT code", "known_error": "In our tests on 74 crystals, 83 quadrupole couplings of various elements lay typically 10% from the measured ones, and within 25% four times in five, though small ones can be far off."}, "notes": ["The gradients are for atoms at rest. Vzz is the tensor's principal value of largest size. A coupling is the size of eQVzz/h, for the isotope's tabulated quadrupole moment Q (Stone, IAEA, INDC(NDS)-0833, 2021). A site's number counts its element's sites in the structure's order.", "Spin–orbit coupling is left out, which can move the gradients at and beside In. In our tests it moved some heavy elements' by next to nothing, and Bi's in Bi₂Se₃ by over half."], "caution": "Some of these results are doubtful; see the notes after them.", "values": {"sites": {"Ca": {"Vzz_1e21_V_per_m2": 1.54, "asymmetry": 0.04, "isotope": "43Ca", "quadrupole_coupling_size_MHz": 1.52, "highest_NQR_line_MHz": 0.326}, "La": {"Vzz_1e21_V_per_m2": 4.37, "asymmetry": 0.96, "isotope": "139La", "quadrupole_coupling_size_MHz": 21.8, "highest_NQR_line_MHz": 4.21}, "Ni1": {"Vzz_1e21_V_per_m2": -1.4, "asymmetry": 0.31, "isotope": "61Ni", "quadrupole_coupling_size_MHz": 5.48, "highest_NQR_line_MHz": 2.78}, "Ni2": {"Vzz_1e21_V_per_m2": 4.66, "asymmetry": 0.13, "isotope": "61Ni", "quadrupole_coupling_size_MHz": 18.3, "highest_NQR_line_MHz": 9.16}, "Ni3": {"Vzz_1e21_V_per_m2": 1.6, "asymmetry": 0.23, "isotope": "61Ni", "quadrupole_coupling_size_MHz": 6.26, "highest_NQR_line_MHz": 3.16}, "In1": {"Vzz_1e21_V_per_m2": 5.55, "asymmetry": 0.44, "Vzz_axis": "along b", "isotope": "115In", "quadrupole_coupling_size_MHz": 104, "highest_NQR_line_MHz": 17.0}, "In2": {"Vzz_1e21_V_per_m2": 7.89, "asymmetry": 0.57, "Vzz_axis": "along b", "isotope": "115In", "quadrupole_coupling_size_MHz": 147, "highest_NQR_line_MHz": 23.9}}}, "structure": {"cell": {"a": 4.065, "b": 5.183, "c": 7.085}, "sites": [["Ca", "1a", 0, 0, 0], ["La", "1b", 0, 0.5, 0.4423], ["Ni", "1a", 0, 0, 0.6144], ["Ni", "1b", 0, 0.5, 0.8141], ["Ni", "2h", 0.5, 0.2453, 0.7151], ["In", "1c", 0.5, 0, 0.374], ["In", "1d", 0.5, 0.5, 0.0461]], "relaxed_in": "r²SCAN", "starting_structure": "a calculated one from the Open Quantum Materials Database"}, "ground_state": {"method": "r²SCAN", "program": "our DFT code", "energy_above_hull_meV_per_atom": 33, "magnetic_order": "none"}, "notes_on_the_results": {"notes": ["By Löwdin's projections, In1's p orbital along the axis of Vzz holds 0.73 electrons, and the two across it 0.81 each on average; In2's p orbital along the axis of Vzz holds 0.78 electrons, and the two across it 0.82 each on average. These counts move charge from anions to cations, so they compare only between sites with like neighbours, and to about 0.03 electron. In our tests an imbalance of under 0.2 electron followed the gradient poorly.", "The gradient at Ni1, Ni2 and Ni3 is less sure than the known error says. In our repeats of gradients over 0.3 × 10²¹ V/m² that passed our other checks, our DFT code's and VASP's sizes differed by over a quarter at 17 of 48 sites of Ni and 12 of 44 of Ir, against 4% of all others.", "At Ca, La, Ni1, Ni2 and Ni3, a coarser mesh of k-points may change the gradient by up to a quarter, or by 0.04 × 10²¹ V/m² where it is small.", "Where the asymmetry is near 1, Vzz's sign and axis say little."]}, "run_times": {"this_property": ["Our DFT code, r²SCAN single point with electric field gradients, 2 runs (8 atoms): 36 s (1,296 k-points) and 51 s (2,464 k-points) on 16 vCPUs (AMD EPYC).", "Our DFT code, r²SCAN single point (8 atoms, 560 k-points): 83 s on 4 vCPUs (AMD EPYC).", "Together these used 29 vCPU-minutes."]}}